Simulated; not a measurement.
{"formula": "MgCoFeO4", "space_group": "P4_122", "property": "refractive index and optical absorption", "method": {"name": "r²SCAN+U by independent particles, moved to HSE06's gap, without excitons, local fields, phonons or spin–orbit coupling", "program": "dft"}, "notes": ["Those differ slightly, which adds to the error of any difference between the runs, and can by itself fail a check.", "In a magnet one shift for all transitions is crude, and those within an ion's own shell, which colour many such crystals, are missing. Its magnetic order, with its orbitals, has less symmetry than the given structure, and so adds to any difference between polarisations. Domains, or warmth, would average that part out.", "The onsets share the error of HSE06's gap. In our tests on 44 magnetic insulators of 3d metals, HSE06 missed the measured gap, mostly an edge of absorption, by 0.7 eV on average, and was usually too wide.", "The remaining notes are on the crystal's structure and ground state.", "In our tests on oxides, the gap in r²SCAN with a U missed measured ones by 0.5 eV on average, and was about as often too wide as too narrow.", "r²SCAN+U can choose the wrong magnetic order, or give one to a crystal that really has none."], "caution": "Some of these results are doubtful; see the notes after them.", "values": {"refractive_index_at_long_wavelengths": 2.16, "electronic_permittivity": 4.69, "refractive_index_at_589_nm": 2.26, "refractive_index_at_589_nm_by_polarisation": {"across c": 2.27, "along c": 2.24}, "birefringence_at_long_wavelengths": 0.021, "birefringence_at_589_nm": 0.025, "abbe_number": 16, "onset_of_direct_absorption_at_1_per_μm_eV": 3.66, "onset_above_band_gap_eV": 0.13, "onset_of_direct_absorption_at_10_per_μm_eV": 3.94, "direct_absorption_at_589_nm_per_μm": 0, "efficiency_of_an_ideal_solar_cell_0.5_μm_thick_by_direct_absorption_percent": 0.7}, "structure": {"cell": {"a": 5.817, "c": 8.189}, "sites": [["Mg", "4a", 0, 0.2524, 0], ["Co", "4b", 0.5, 0.253, 0], ["Fe", "4c", 0.2524, 0.2524, 0.375], ["O", "8d", 0.0207, 0.2636, 0.7494], ["O", "8d", 0.2635, 0.4855, 0.9847]], "relaxed_in": "r²SCAN+U (U = 2.3 eV on Co and 2.5 eV on Fe)", "starting_structure": "a calculated one from the Open Quantum Materials Database"}, "ground_state": {"method": "r²SCAN+U", "program": "dft", "energy_above_hull_meV_per_atom": 20, "magnetic_order": "antiferromagnetic"}, "notes_on_the_results": {"notes": ["The shift to HSE06's gap, of 1.12 eV, is probably set by d or f levels. It would then be false for the other transitions, and this spectrum far from the real one.", "Every transition is moved up by 1.12 eV, which makes the least direct gap 3.64 eV, as in HSE06. The band gap in HSE06 is 3.52 eV, and without phonons nothing is absorbed between the two.", "The transition across r²SCAN+U's least direct gap is weak: its Kane energy 2|p|²/m is 0.06 eV, as a mean over polarisations (0.00 across c and 0.18 along c). That is summed over the 2 transitions within about 0.03 eV of the lowest. The first transition at that point whose mean Kane energy is 1 eV or more lies 1.39 eV higher.", "The polarisations' onsets lie close together: their spread, from where one reaches 1 per μm to where all do, is 0.02 eV.", "Up to 11 eV, the mean ε₂, smoothed by 0.1 eV, has a peak of 6.6 at 5.6 eV.", "The mean indices, the absorption, its onsets and the efficiency are from n and k averaged over the three principal polarisations, whose permittivities are the eigenvalues of the complex tensor. The electronic permittivity is the mean of those eigenvalues in the static limit, and so needn't be the mean index squared.", "The order of its spins splits polarisations that the given structure makes alike, so the spread of the onsets is unsure, and the birefringence may owe something to that order.", "If this gap lies between the filled and the empty d levels of Co, HSE06 may overstate it, since in pyrite it sets such levels over 1 eV farther apart than GW does (Zhang and Jiang, 2021, Front. Chem. 9, 747972). The onsets would then be too high, and the index too low."], "on_the_method": {"known_error": "In our test on pyrite, in which so large a shift was set by d levels, this method put the edge of absorption over 1 eV too high."}}, "run_times": {"this_property": ["HSE06 single point with band energies (56 atoms, 18 k-points, bands at 8 k-points, spin-polarised): 8.8 min on 32 vCPUs (Intel Xeon).", "PBEsol+U single point (56 atoms, 4 k-points, spin-polarised): 94 s on 4 vCPUs (Intel Xeon).", "PBEsol+U single point (56 atoms, 4 k-points, spin-polarised): 47 s on 16 vCPUs (Intel Xeon).", "HSE06 single point with band energies, 2 runs (56 atoms, 18 k-points, bands at 8 k-points, spin-polarised): 35 min each on 32 vCPUs (Intel Xeon).", "PBEsol+U search for the lowest filling of the orbitals (56 atoms, 4 k-points, spin-polarised, light settings): 4.5 min on 4 vCPUs (Intel Xeon).", "r²SCAN+U single point with independent-particle optics, 2 runs (56 atoms, 96 k-points, spin-polarised): 10 min (1 k-point for the optics, 159 empty bands) and 1.9 h (215 empty bands, k·p interpolation between the k-points) on 16 vCPUs (Intel Xeon).", "Together these used 76 vCPU-hours."]}}